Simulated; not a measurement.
{"material": "amorphous Hf₀.₅Sc₀.₅O₁.₀₇N₀.₄₆ on GaN", "family": "amorphous insulators on GaN and silicon carbide", "design": {"channel": "GaN", "host": "Sc", "guest": "Hf", "share": 0.5, "nitrogen": 0.3}, "what": "one periodic stack of amorphous Hf₀.₅Sc₀.₅O₁.₀₇N₀.₄₆ and GaN(0001), with two interfaces", "formula": "Ga120Hf22Sc22H18N142O53", "method": "Quenched from the melt with the learned potential PET-MAD, and partly relaxed in r²SCAN with the channel's inner planes held. The barriers use this stack's line-up, HSE06 edges for the channel, and dielectric-dependent PBE0 edges for the vibrating glass. The channel is two mirrored halves, whose backs are capped with hydrogen and face each other across a gap.", "check_against_measurements": {"summary": "Barriers for holes were compared with 18 photoemission values from three groups, mostly of simple oxides on GaN. A change of insulator within one group's values was 0.63 eV off, against 1.03 eV for predicting no change, but among the metal oxides alone it was hardly better than predicting no change. Barriers for electrons failed the same check (1.6 eV off, no better than no change), and oxynitrides, the interface's own dipole and the other properties are unchecked.", "properties": {"barrier for holes": {"bar": "missed, with an error in a change of 0.63 eV, where 0.5 was allowed and predicting no change gives 1.03", "least_change_taken_as_resolved": "0.65 eV"}}, "failed": {"barrier for electrons": "an error in a change of 1.63 eV, against a bar of 0.50 and 1.60 for predicting no change"}}, "known_limit": "Against 12 measured cases on GaN and SiC, ten of this method's conduction edges were within about 0.8 eV, as often high as low. MgO's was about 3 eV too low, and that of an oxide of Al and Ti 1.5 eV too high. So a change in the barrier for electrons between insulators was no better than predicting none.", "caveats": ["By our own rule, a cell is partly crystallised if its cations' strongest Bragg peak is over half a perfect crystal's. Glassy ones have 0.15 to 0.4 of it, and some lie between.", "The hybrid's gaps of these glasses can miss those of real films by about 2 eV either way. Silica's is 9.9 eV against a measured 8.9 (Afanas'ev and Stesmans, 2000), and MgO's barriers on GaN are 2.3 eV for holes and 0.1 for electrons, against a measured 1.2 and 2.8 (Supardan and colleagues, 2019)."], "against_photoemission": "This very pair wasn't compared. In the check's HfO₂ on GaN, the barrier for holes is 0.31 eV above the median of 2 series of measurements (whose values span 1.3 eV). Nitrogen moves the valence edge, and this design may miss by another amount.", "quench_ps": 13.8, "partly_crystallised": false, "strongest_bragg_peak_of_the_cations": 0.354, "barriers_ev": {"electrons": 1.368, "holes": -0.369}, "r2scan_gap_at_one_k_point_ev": 1.819, "largest_force_left_ev_angstrom": 0.092, "structure_from_learned_potential": {"lattice_angstrom": [[9.567, 5.524, 0.0], [-9.567, 5.524, 0.0], [0.0, 0.0, 47.206]], "sites_fractional": [["Ga", 0.0025, 0.4994, 0.595], ["Ga", 0.1669, 0.8286, 0.5957], ["Ga", 1.0, 0.9958, 0.5932], ["Ga", 0.1687, 0.3334, 0.5935], ["Ga", 0.3335, 0.6651, 0.5956], ["Ga", 0.337, 0.1652, 0.5933], ["Ga", 0.4997, 0.4957, 0.5945], ["Ga", 0.665, 0.8301, 0.5937], ["Ga", 0.5006, 0.996, 0.5941], ["Ga", 0.6682, 0.3318, 0.5943], ["Ga", 0.8357, 0.6655, 0.5946], ["Ga", 0.8356, 0.1648, 0.5931], ["N", 0.1677, 0.6641, 0.5808], ["N", 0.3333, 0.997, 0.5808], ["N", 0.168, 0.1651, 0.5814], ["N", 0.335, 0.4989, 0.5809], ["N", 0.4991, 0.8297, 0.5804], ["N", 0.5022, 0.3317, 0.5805], ["N", 0.667, 0.6631, 0.5818], ["N", 0.8338, 0.9969, 0.5804], ["N", 0.668, 0.1651, 0.5815], ["N", 0.8347, 0.4982, 0.581], ["N", 0.0013, 0.8308, 0.5808], ["N", 0.002, 0.3326, 0.5805], ["Ga", 0.167, 0.6665, 0.5396], ["Ga", 0.333, 0.999, 0.5394], ["Ga", 0.1669, 0.1667, 0.5392], ["Ga", 0.3337, 0.5005, 0.5394], ["Ga", 0.4994, 0.8325, 0.5393], ["Ga", 0.5005, 0.3334, 0.5391], ["Ga", 0.6668, 0.666, 0.5396], ["Ga", 0.8333, 0.9994, 0.539], ["Ga", 0.6665, 0.1665, 0.5394], ["Ga", 0.8339, 0.4999, 0.5395], ["Ga", 0.0006, 0.8327, 0.5393], ["Ga", 0.0004, 0.3338, 0.5391], ["N", 0.0, 0.5, 0.5258], ["N", 0.1667, 0.8333, 0.5258], ["N", 0.0, 0.0, 0.5258], ["N", 0.1667, 0.3333, 0.5258], ["N", 0.3333, 0.6667, 0.5258], ["N", 0.3333, 0.1667, 0.5258], ["N", 0.5, 0.5, 0.5258], ["N", 0.6667, 0.8333, 0.5258], ["N", 0.5, 0.0, 0.5258], ["N", 0.6667, 0.3333, 0.5258], ["N", 0.8333, 0.6667, 0.5258], ["N", 0.8333, 0.1667, 0.5258], ["Ga", 0.0, 0.5, 0.4843], ["Ga", 0.1667, 0.8333, 0.4843], ["Ga", 0.0, 0.0, 0.4843], ["Ga", 0.1667, 0.3333, 0.4843], ["Ga", 0.3333, 0.6667, 0.4843], ["Ga", 0.3333, 0.1667, 0.4843], ["Ga", 0.5, 0.5, 0.4843], ["Ga", 0.6667, 0.8333, 0.4843], ["Ga", 0.5, 0.0, 0.4843], ["Ga", 0.6667, 0.3333, 0.4843], ["Ga", 0.8333, 0.6667, 0.4843], ["Ga", 0.8333, 0.1667, 0.4843], ["N", 0.1667, 0.6667, 0.4708], ["N", 0.3333, 1.0, 0.4708], ["N", 0.1667, 0.1667, 0.4708], ["N", 0.3333, 0.5, 0.4708], ["N", 0.5, 0.8333, 0.4708], ["N", 0.5, 0.3333, 0.4708], ["N", 0.6667, 0.6667, 0.4708], ["N", 0.8333, 1.0, 0.4708], ["N", 0.6667, 0.1667, 0.4708], ["N", 0.8333, 0.5, 0.4708], ["N", 0.0, 0.8333, 0.4708], ["N", 1.0, 0.3333, 0.4708], ["Ga", 0.1667, 0.6667, 0.4293], ["Ga", 0.3333, 1.0, 0.4293], ["Ga", 0.1667, 0.1667, 0.4293], ["Ga", 0.3333, 0.5, 0.4293], ["Ga", 0.5, 0.8333, 0.4293], ["Ga", 0.5, 0.3333, 0.4293], ["Ga", 0.6667, 0.6667, 0.4293], ["Ga", 0.8333, 1.0, 0.4293], ["Ga", 0.6667, 0.1667, 0.4293], ["Ga", 0.8333, 0.5, 0.4293], ["Ga", 0.0, 0.8333, 0.4293], ["Ga", 1.0, 0.3333, 0.4293], ["N", 0.0, 0.5, 0.4158], ["N", 0.1667, 0.8333, 0.4158], ["N", 0.0, 0.0, 0.4158], ["N", 0.1667, 0.3333, 0.4158], ["N", 0.3333, 0.6667, 0.4158], ["N", 0.3333, 0.1667, 0.4158], ["N", 0.5, 0.5, 0.4158], ["N", 0.6667, 0.8333, 0.4158], ["N", 0.5, 0.0, 0.4158], ["N", 0.6667, 0.3333, 0.4158], ["N", 0.8333, 0.6667, 0.4158], ["N", 0.8333, 0.1667, 0.4158], ["Ga", 0.0, 0.5, 0.3743], ["Ga", 0.1667, 0.8333, 0.3743], ["Ga", 0.0, 0.0, 0.3743], ["Ga", 0.1667, 0.3333, 0.3743], ["Ga", 0.3333, 0.6667, 0.3743], ["Ga", 0.3333, 0.1667, 0.3743], ["Ga", 0.5, 0.5, 0.3743], ["Ga", 0.6667, 0.8333, 0.3743], ["Ga", 0.5, 0.0, 0.3743], ["Ga", 0.6667, 0.3333, 0.3743], ["Ga", 0.8333, 0.6667, 0.3743], ["Ga", 0.8333, 0.1667, 0.3743], ["N", 0.1667, 0.6667, 0.3607], ["N", 0.3333, 1.0, 0.3607], ["N", 0.1667, 0.1667, 0.3607], ["N", 0.3333, 0.5, 0.3607], ["N", 0.5, 0.8333, 0.3607], ["N", 0.5, 0.3333, 0.3607], ["N", 0.6667, 0.6667, 0.3607], ["N", 0.8333, 1.0, 0.3607], ["N", 0.6667, 0.1667, 0.3607], ["N", 0.8333, 0.5, 0.3607], ["N", 0.0, 0.8333, 0.3607], ["N", 1.0, 0.3333, 0.3607], ["H", 0.3333, 1.0, 0.3391], ["H", 0.1667, 0.1667, 0.3391], ["H", 0.3333, 0.5, 0.3391], ["H", 0.5, 0.8333, 0.3391], ["H", 0.6667, 0.6667, 0.3391], ["H", 0.6667, 0.1667, 0.3391], ["H", 0.8333, 0.5, 0.3391], ["H", 0.0, 0.8333, 0.3391], ["H", 1.0, 0.3333, 0.3391], ["Ga", 0.9948, 0.4974, 0.9978], ["Ga", 0.1617, 0.8329, 0.008], ["Ga", 0.9916, 0.9989, 0.9981], ["Ga", 0.1604, 0.3286, 0.0004], ["Ga", 0.3328, 0.6666, 0.007], ["Ga", 0.3272, 0.1649, 0.9998], ["Ga", 0.4996, 0.5003, 0.0011], ["Ga", 0.6654, 0.8328, 0.9987], ["Ga", 0.4957, 0.0003, 0.9984], ["Ga", 0.6642, 0.3326, 0.9997], ["Ga", 0.8282, 0.6625, 0.9994], ["Ga", 0.8272, 0.1618, 0.0001], ["N", 0.1635, 0.6648, 0.0136], ["N", 0.3299, 0.9988, 0.0141], ["N", 0.1615, 0.1635, 0.0141], ["N", 0.3297, 0.4976, 0.0134], ["N", 0.4975, 0.8353, 0.0133], ["N", 0.4964, 0.331, 0.0137], ["N", 0.6648, 0.666, 0.0141], ["N", 0.8281, 0.9977, 0.0146], ["N", 0.6602, 0.1645, 0.0134], ["N", 0.8309, 0.4984, 0.0134], ["N", 0.9938, 0.831, 0.0132], ["N", 0.9959, 0.3329, 0.0136], ["Ga", 0.1645, 0.6643, 0.0565], ["Ga", 0.3355, 0.0023, 0.0558], ["Ga", 0.1657, 0.1657, 0.0548], ["Ga", 0.3329, 0.4975, 0.0559], ["Ga", 0.5026, 0.8361, 0.0554], ["Ga", 0.5002, 0.3329, 0.0549], ["Ga", 0.6669, 0.6672, 0.055], ["Ga", 0.8331, 0.0001, 0.055], ["Ga", 0.6666, 0.167, 0.0547], ["Ga", 0.8328, 0.4995, 0.0546], ["Ga", 0.9965, 0.8335, 0.0556], ["Ga", 0.999, 0.3328, 0.0546], ["N", 0.0, 0.5, 0.0686], ["N", 0.1667, 0.8333, 0.0686], ["N", 0.0, 0.0, 0.0686], ["N", 0.1667, 0.3333, 0.0686], ["N", 0.3333, 0.6667, 0.0686], ["N", 0.3333, 0.1667, 0.0686], ["N", 0.5, 0.5, 0.0686], ["N", 0.6667, 0.8333, 0.0686], ["N", 0.5, 0.0, 0.0686], ["N", 0.6667, 0.3333, 0.0686], ["N", 0.8333, 0.6667, 0.0686], ["N", 0.8333, 0.1667, 0.0686], ["Ga", 0.0, 0.5, 0.11], ["Ga", 0.1667, 0.8333, 0.11], ["Ga", 0.0, 0.0, 0.11], ["Ga", 0.1667, 0.3333, 0.11], ["Ga", 0.3333, 0.6667, 0.11], ["Ga", 0.3333, 0.1667, 0.11], ["Ga", 0.5, 0.5, 0.11], ["Ga", 0.6667, 0.8333, 0.11], ["Ga", 0.5, 0.0, 0.11], ["Ga", 0.6667, 0.3333, 0.11], ["Ga", 0.8333, 0.6667, 0.11], ["Ga", 0.8333, 0.1667, 0.11], ["N", 0.1667, 0.6667, 0.1236], ["N", 0.3333, 1.0, 0.1236], ["N", 0.1667, 0.1667, 0.1236], ["N", 0.3333, 0.5, 0.1236], ["N", 0.5, 0.8333, 0.1236], ["N", 0.5, 0.3333, 0.1236], ["N", 0.6667, 0.6667, 0.1236], ["N", 0.8333, 1.0, 0.1236], ["N", 0.6667, 0.1667, 0.1236], ["N", 0.8333, 0.5, 0.1236], ["N", 0.0, 0.8333, 0.1236], ["N", 1.0, 0.3333, 0.1236], ["Ga", 0.1667, 0.6667, 0.1651], ["Ga", 0.3333, 1.0, 0.1651], ["Ga", 0.1667, 0.1667, 0.1651], ["Ga", 0.3333, 0.5, 0.1651], ["Ga", 0.5, 0.8333, 0.1651], ["Ga", 0.5, 0.3333, 0.1651], ["Ga", 0.6667, 0.6667, 0.1651], ["Ga", 0.8333, 1.0, 0.1651], ["Ga", 0.6667, 0.1667, 0.1651], ["Ga", 0.8333, 0.5, 0.1651], ["Ga", 0.0, 0.8333, 0.1651], ["Ga", 1.0, 0.3333, 0.1651], ["N", 0.0, 0.5, 0.1786], ["N", 0.1667, 0.8333, 0.1786], ["N", 0.0, 0.0, 0.1786], ["N", 0.1667, 0.3333, 0.1786], ["N", 0.3333, 0.6667, 0.1786], ["N", 0.3333, 0.1667, 0.1786], ["N", 0.5, 0.5, 0.1786], ["N", 0.6667, 0.8333, 0.1786], ["N", 0.5, 0.0, 0.1786], ["N", 0.6667, 0.3333, 0.1786], ["N", 0.8333, 0.6667, 0.1786], ["N", 0.8333, 0.1667, 0.1786], ["Ga", 0.0, 0.5, 0.2201], ["Ga", 0.1667, 0.8333, 0.2201], ["Ga", 0.0, 0.0, 0.2201], ["Ga", 0.1667, 0.3333, 0.2201], ["Ga", 0.3333, 0.6667, 0.2201], ["Ga", 0.3333, 0.1667, 0.2201], ["Ga", 0.5, 0.5, 0.2201], ["Ga", 0.6667, 0.8333, 0.2201], ["Ga", 0.5, 0.0, 0.2201], ["Ga", 0.6667, 0.3333, 0.2201], ["Ga", 0.8333, 0.6667, 0.2201], ["Ga", 0.8333, 0.1667, 0.2201], ["N", 0.1667, 0.6667, 0.2336], ["N", 0.3333, 1.0, 0.2336], ["N", 0.1667, 0.1667, 0.2336], ["N", 0.3333, 0.5, 0.2336], ["N", 0.5, 0.8333, 0.2336], ["N", 0.5, 0.3333, 0.2336], ["N", 0.6667, 0.6667, 0.2336], ["N", 0.8333, 1.0, 0.2336], ["N", 0.6667, 0.1667, 0.2336], ["N", 0.8333, 0.5, 0.2336], ["N", 0.0, 0.8333, 0.2336], ["N", 1.0, 0.3333, 0.2336], ["H", 0.3333, 1.0, 0.2552], ["H", 0.1667, 0.1667, 0.2552], ["H", 0.3333, 0.5, 0.2552], ["H", 0.5, 0.8333, 0.2552], ["H", 0.6667, 0.6667, 0.2552], ["H", 0.6667, 0.1667, 0.2552], ["H", 0.8333, 0.5, 0.2552], ["H", 0.0, 0.8333, 0.2552], ["H", 1.0, 0.3333, 0.2552], ["O", 0.8546, 0.8565, 0.6825], ["Sc", 0.5146, 0.3336, 0.6596], ["Sc", 0.1462, 0.6012, 0.8182], ["Sc", 0.5551, 0.2229, 0.8274], ["Sc", 0.1725, 0.6667, 0.6582], ["O", 0.0133, 0.1698, 0.6833], ["O", 0.1009, 0.559, 0.8592], ["N", 0.8381, 0.3341, 0.9134], ["Sc", 0.8585, 0.8102, 0.87], ["O", 0.486, 0.1626, 0.9117], ["O", 0.1705, 0.3326, 0.6345], ["Hf", 0.1713, 0.3144, 0.7144], ["O", 0.7224, 0.6496, 0.8511], ["O", 0.1926, 0.0463, 0.9083], ["Sc", 0.3187, 0.133, 0.71], ["Hf", 0.1448, 0.1537, 0.9382], ["Hf", 0.9795, 0.1335, 0.8713], ["O", 0.5039, 0.6601, 0.6818], ["O", 0.9883, 0.6355, 0.6845], ["Sc", 0.6748, 0.6727, 0.9396], ["O", 0.0954, 0.939, 0.7969], ["N", 0.6647, 0.8264, 0.9599], ["O", 0.6492, 0.491, 0.914], ["N", 0.3226, 0.1623, 0.9602], ["N", 0.9297, 0.1263, 0.794], ["Hf", 0.3515, 0.5112, 0.6574], ["N", 0.9967, 0.4887, 0.6355], ["O", 0.4755, 0.0089, 0.9599], ["N", 0.5349, 0.0272, 0.737], ["O", 0.8575, 0.3397, 0.6846], ["N", 0.9444, 0.2579, 0.8481], ["Sc", 0.629, 0.8933, 0.751], ["N", 0.7714, 0.3215, 0.7406], ["Hf", 0.2393, 0.5637, 0.7589], ["N", 0.996, 0.1741, 0.913], ["N", 0.1048, 0.4334, 0.7932], ["O", 0.5739, 0.3489, 0.7946], ["O", 0.2385, 0.9539, 0.7364], ["Sc", 0.4998, 0.0063, 0.8819], ["O", 0.2573, 0.2478, 0.7929], ["Hf", 0.4836, 0.3359, 0.9397], ["O", 0.5069, 0.4997, 0.9618], ["Sc", 0.1689, 0.1526, 0.6547], ["Hf", 0.1293, 0.7425, 0.8773], ["Hf", 0.3357, 0.8471, 0.7251], ["N", 0.1775, 0.0067, 0.6788], ["O", 0.4227, 0.7395, 0.743], ["N", 0.8155, 0.1592, 0.9603], ["O", 0.668, 0.3475, 0.6343], ["Sc", 0.6808, 0.6834, 0.6965], ["N", 0.9818, 0.0031, 0.959], ["O", 0.4715, 0.3554, 0.8559], ["Sc", 0.433, 0.3805, 0.7729], ["Sc", 0.6556, 0.1613, 0.9363], ["O", 0.1483, 0.6519, 0.737], ["O", 0.6668, 0.8441, 0.6329], ["O", 0.6823, 0.9955, 0.6809], ["Hf", 0.9962, 0.3273, 0.6561], ["O", 0.478, 0.468, 0.6341], ["O", 0.1258, 0.1312, 0.733], ["O", 0.3051, 0.86, 0.9007], ["O", 0.1601, 0.1776, 0.852], ["Hf", 0.0981, 0.266, 0.8122], ["Sc", 0.0111, 0.8348, 0.6595], ["Hf", 0.8073, 0.9827, 0.9354], ["Sc", 0.4362, 0.8962, 0.8084], ["O", 0.7904, 0.8231, 0.9089], ["N", 0.3377, 0.6584, 0.636], ["O", 0.0624, 0.8655, 0.8609], ["O", 0.8609, 0.1651, 0.6325], ["O", 0.1716, 0.4649, 0.6828], ["N", 0.9988, 0.5045, 0.9585], ["Sc", 0.8926, 0.2521, 0.765], ["Sc", 0.914, 0.9903, 0.7186], ["O", 0.3411, 0.3237, 0.9117], ["O", 0.2456, 0.8046, 0.8367], ["N", 0.7248, 0.3533, 0.8537], ["N", 0.168, 0.8257, 0.6358], ["O", 0.3832, 0.0859, 0.8574], ["Sc", 0.5092, 0.8378, 0.6585], ["Hf", 0.8332, 0.5031, 0.6565], ["O", 0.32, 0.4446, 0.7441], ["O", 0.3122, 0.6964, 0.794], ["N", 0.3897, 0.0497, 0.7964], ["N", 0.421, 0.2359, 0.7479], ["Hf", 0.7025, 0.1452, 0.7099], ["N", 0.3413, 0.8373, 0.6829], ["Sc", 0.9538, 0.4818, 0.7185], ["O", 0.8196, 0.6469, 0.9602], ["Hf", 0.2394, 0.0654, 0.7705], ["O", 0.5699, 0.0118, 0.8422], ["O", 0.6488, 0.0208, 0.9084], ["O", 0.4919, 0.9844, 0.6332], ["Hf", 0.3158, 0.2, 0.8782], ["O", 0.7336, 0.8006, 0.7325], ["Hf", 0.5818, 0.2079, 0.7641], ["Sc", 0.2105, 0.9643, 0.8292], ["O", 0.6591, 0.3359, 0.9593], ["O", 0.6749, 0.5002, 0.6826], ["O", 0.4788, 0.1647, 0.6839], ["Hf", 0.7632, 0.0626, 0.8197], ["O", 0.0553, 0.3827, 0.7358], ["N", 0.8145, 0.0858, 0.7351], ["O", 0.7091, 0.191, 0.7968], ["O", 0.3449, 0.169, 0.6336], ["Hf", 0.8552, 0.5153, 0.9327], ["Hf", 0.9795, 0.3203, 0.9411], ["Hf", 0.3374, 0.9904, 0.6565], ["O", 0.6197, 0.9057, 0.7941], ["Hf", 0.66, 0.4773, 0.8706], ["O", 0.8292, 0.9637, 0.8526], ["Hf", 0.9015, 0.3984, 0.8726], ["Sc", 0.3267, 0.0052, 0.9332], ["N", 0.9368, 0.6088, 0.8943], ["Sc", 0.8241, 0.9885, 0.6541], ["O", 0.3178, 0.3133, 0.6853], ["O", 0.8525, 0.6662, 0.6345], ["O", 0.1524, 0.323, 0.9612], ["O", 0.9995, 0.9921, 0.6337]]}, "structure_after_r2scan": {"lattice_angstrom": [[9.567, 5.524, 0.0], [-9.567, 5.524, 0.0], [0.0, 0.0, 47.206]], "sites_fractional": [["Ga", 0.0033, 0.5024, 0.5951], ["Ga", 0.1681, 0.8319, 0.5959], ["Ga", 0.0011, 0.9986, 0.5933], ["Ga", 0.1696, 0.3365, 0.5934], ["Ga", 0.335, 0.6684, 0.5957], ["Ga", 0.3378, 0.1681, 0.5933], ["Ga", 0.5002, 0.4982, 0.5944], ["Ga", 0.6664, 0.8336, 0.5938], ["Ga", 0.5017, 0.999, 0.5941], ["Ga", 0.669, 0.3351, 0.5945], ["Ga", 0.837, 0.6682, 0.5946], ["Ga", 0.8372, 0.1678, 0.593], ["N", 0.169, 0.6673, 0.5807], ["N", 0.3348, 0.0003, 0.5807], ["N", 0.1689, 0.1679, 0.5812], ["N", 0.336, 0.5016, 0.5806], ["N", 0.5007, 0.8331, 0.5803], ["N", 0.5032, 0.3343, 0.5804], ["N", 0.668, 0.666, 0.5818], ["N", 0.8352, 0.9998, 0.5802], ["N", 0.6693, 0.1682, 0.5814], ["N", 0.8353, 0.5009, 0.5809], ["N", 0.0023, 0.8336, 0.5806], ["N", 0.0031, 0.3354, 0.5803], ["Ga", 0.1672, 0.6669, 0.5398], ["Ga", 0.333, 0.9993, 0.5396], ["Ga", 0.167, 0.167, 0.5394], ["Ga", 0.3338, 0.5009, 0.5395], ["Ga", 0.4995, 0.8329, 0.5394], ["Ga", 0.5007, 0.3337, 0.5393], ["Ga", 0.667, 0.6665, 0.5399], ["Ga", 0.8335, 0.9998, 0.5391], ["Ga", 0.6667, 0.1669, 0.5396], ["Ga", 0.834, 0.5003, 0.5397], ["Ga", 0.0007, 0.833, 0.5395], ["Ga", 0.0007, 0.3344, 0.5393], ["N", 0.0, 0.5, 0.5258], ["N", 0.1667, 0.8333, 0.5258], ["N", 0.0, 0.0, 0.5258], ["N", 0.1667, 0.3333, 0.5258], ["N", 0.3333, 0.6667, 0.5258], ["N", 0.3333, 0.1667, 0.5258], ["N", 0.5, 0.5, 0.5258], ["N", 0.6667, 0.8333, 0.5258], ["N", 0.5, 0.0, 0.5258], ["N", 0.6667, 0.3333, 0.5258], ["N", 0.8333, 0.6667, 0.5258], ["N", 0.8333, 0.1667, 0.5258], ["Ga", 0.0, 0.5, 0.4843], ["Ga", 0.1667, 0.8333, 0.4843], ["Ga", 0.0, 0.0, 0.4843], ["Ga", 0.1667, 0.3333, 0.4843], ["Ga", 0.3333, 0.6667, 0.4843], ["Ga", 0.3333, 0.1667, 0.4843], ["Ga", 0.5, 0.5, 0.4843], ["Ga", 0.6667, 0.8333, 0.4843], ["Ga", 0.5, 0.0, 0.4843], ["Ga", 0.6667, 0.3333, 0.4843], ["Ga", 0.8333, 0.6667, 0.4843], ["Ga", 0.8333, 0.1667, 0.4843], ["N", 0.1667, 0.6667, 0.4708], ["N", 0.3333, 1.0, 0.4708], ["N", 0.1667, 0.1667, 0.4708], ["N", 0.3333, 0.5, 0.4708], ["N", 0.5, 0.8333, 0.4708], ["N", 0.5, 0.3333, 0.4708], ["N", 0.6667, 0.6667, 0.4708], ["N", 0.8333, 1.0, 0.4708], ["N", 0.6667, 0.1667, 0.4708], ["N", 0.8333, 0.5, 0.4708], ["N", 0.0, 0.8333, 0.4708], ["N", 1.0, 0.3333, 0.4708], ["Ga", 0.1667, 0.6667, 0.4293], ["Ga", 0.3333, 1.0, 0.4293], ["Ga", 0.1667, 0.1667, 0.4293], ["Ga", 0.3333, 0.5, 0.4293], ["Ga", 0.5, 0.8333, 0.4293], ["Ga", 0.5, 0.3333, 0.4293], ["Ga", 0.6667, 0.6667, 0.4293], ["Ga", 0.8333, 1.0, 0.4293], ["Ga", 0.6667, 0.1667, 0.4293], ["Ga", 0.8333, 0.5, 0.4293], ["Ga", 0.0, 0.8333, 0.4293], ["Ga", 1.0, 0.3333, 0.4293], ["N", 0.0, 0.5, 0.4158], ["N", 0.1667, 0.8333, 0.4158], ["N", 0.0, 0.0, 0.4158], ["N", 0.1667, 0.3333, 0.4158], ["N", 0.3333, 0.6667, 0.4158], ["N", 0.3333, 0.1667, 0.4158], ["N", 0.5, 0.5, 0.4158], ["N", 0.6667, 0.8333, 0.4158], ["N", 0.5, 0.0, 0.4158], ["N", 0.6667, 0.3333, 0.4158], ["N", 0.8333, 0.6667, 0.4158], ["N", 0.8333, 0.1667, 0.4158], ["Ga", 0.0, 0.5, 0.3743], ["Ga", 0.1667, 0.8333, 0.3743], ["Ga", 0.0, 0.0, 0.3743], ["Ga", 0.1667, 0.3333, 0.3743], ["Ga", 0.3333, 0.6667, 0.3743], ["Ga", 0.3333, 0.1667, 0.3743], ["Ga", 0.5, 0.5, 0.3743], ["Ga", 0.6667, 0.8333, 0.3743], ["Ga", 0.5, 0.0, 0.3743], ["Ga", 0.6667, 0.3333, 0.3743], ["Ga", 0.8333, 0.6667, 0.3743], ["Ga", 0.8333, 0.1667, 0.3743], ["N", 0.1667, 0.6667, 0.3607], ["N", 0.3333, 1.0, 0.3607], ["N", 0.1667, 0.1667, 0.3607], ["N", 0.3333, 0.5, 0.3607], ["N", 0.5, 0.8333, 0.3607], ["N", 0.5, 0.3333, 0.3607], ["N", 0.6667, 0.6667, 0.3607], ["N", 0.8333, 1.0, 0.3607], ["N", 0.6667, 0.1667, 0.3607], ["N", 0.8333, 0.5, 0.3607], ["N", 0.0, 0.8333, 0.3607], ["N", 1.0, 0.3333, 0.3607], ["H", 0.3333, 1.0, 0.3391], ["H", 0.1667, 0.1667, 0.3391], ["H", 0.3333, 0.5, 0.3391], ["H", 0.5, 0.8333, 0.3391], ["H", 0.6667, 0.6667, 0.3391], ["H", 0.6667, 0.1667, 0.3391], ["H", 0.8333, 0.5, 0.3391], ["H", 0.0, 0.8333, 0.3391], ["H", 1.0, 0.3333, 0.3391], ["Ga", 0.997, 0.4986, 0.9971], ["Ga", 0.1635, 0.8338, 0.0076], ["Ga", 0.9931, 0.9996, 0.9972], ["Ga", 0.162, 0.3293, 0.9999], ["Ga", 0.3343, 0.6674, 0.0063], ["Ga", 0.329, 0.1659, 0.9992], ["Ga", 0.5016, 0.5015, 0.0008], ["Ga", 0.6672, 0.8337, 0.9981], ["Ga", 0.4972, 0.0012, 0.9981], ["Ga", 0.6662, 0.3334, 0.9994], ["Ga", 0.8302, 0.6633, 0.9991], ["Ga", 0.8287, 0.1624, 0.9995], ["N", 0.1651, 0.6655, 0.0136], ["N", 0.3317, 0.9999, 0.014], ["N", 0.1629, 0.1643, 0.0137], ["N", 0.3314, 0.4986, 0.0133], ["N", 0.4992, 0.836, 0.0131], ["N", 0.4985, 0.3324, 0.0135], ["N", 0.6668, 0.6671, 0.0139], ["N", 0.83, 0.9984, 0.0142], ["N", 0.662, 0.1653, 0.0133], ["N", 0.8329, 0.4991, 0.0133], ["N", 0.9955, 0.8319, 0.0131], ["N", 0.9978, 0.3337, 0.0133], ["Ga", 0.1647, 0.6644, 0.0562], ["Ga", 0.3357, 0.0025, 0.0555], ["Ga", 0.1656, 0.1657, 0.0545], ["Ga", 0.3329, 0.4975, 0.0555], ["Ga", 0.5028, 0.8362, 0.055], ["Ga", 0.5004, 0.333, 0.0546], ["Ga", 0.6672, 0.6674, 0.0547], ["Ga", 0.8333, 0.0003, 0.0546], ["Ga", 0.6668, 0.1671, 0.0544], ["Ga", 0.8329, 0.4996, 0.0544], ["Ga", 0.9965, 0.8337, 0.0552], ["Ga", 0.9991, 0.3328, 0.0543], ["N", 0.0, 0.5, 0.0686], ["N", 0.1667, 0.8333, 0.0686], ["N", 0.0, 0.0, 0.0686], ["N", 0.1667, 0.3333, 0.0686], ["N", 0.3333, 0.6667, 0.0686], ["N", 0.3333, 0.1667, 0.0686], ["N", 0.5, 0.5, 0.0686], ["N", 0.6667, 0.8333, 0.0686], ["N", 0.5, 0.0, 0.0686], ["N", 0.6667, 0.3333, 0.0686], ["N", 0.8333, 0.6667, 0.0686], ["N", 0.8333, 0.1667, 0.0686], ["Ga", 0.0, 0.5, 0.11], ["Ga", 0.1667, 0.8333, 0.11], ["Ga", 0.0, 0.0, 0.11], ["Ga", 0.1667, 0.3333, 0.11], ["Ga", 0.3333, 0.6667, 0.11], ["Ga", 0.3333, 0.1667, 0.11], ["Ga", 0.5, 0.5, 0.11], ["Ga", 0.6667, 0.8333, 0.11], ["Ga", 0.5, 0.0, 0.11], ["Ga", 0.6667, 0.3333, 0.11], ["Ga", 0.8333, 0.6667, 0.11], ["Ga", 0.8333, 0.1667, 0.11], ["N", 0.1667, 0.6667, 0.1236], ["N", 0.3333, 1.0, 0.1236], ["N", 0.1667, 0.1667, 0.1236], ["N", 0.3333, 0.5, 0.1236], ["N", 0.5, 0.8333, 0.1236], ["N", 0.5, 0.3333, 0.1236], ["N", 0.6667, 0.6667, 0.1236], ["N", 0.8333, 1.0, 0.1236], ["N", 0.6667, 0.1667, 0.1236], ["N", 0.8333, 0.5, 0.1236], ["N", 0.0, 0.8333, 0.1236], ["N", 1.0, 0.3333, 0.1236], ["Ga", 0.1667, 0.6667, 0.1651], ["Ga", 0.3333, 1.0, 0.1651], ["Ga", 0.1667, 0.1667, 0.1651], ["Ga", 0.3333, 0.5, 0.1651], ["Ga", 0.5, 0.8333, 0.1651], ["Ga", 0.5, 0.3333, 0.1651], ["Ga", 0.6667, 0.6667, 0.1651], ["Ga", 0.8333, 1.0, 0.1651], ["Ga", 0.6667, 0.1667, 0.1651], ["Ga", 0.8333, 0.5, 0.1651], ["Ga", 0.0, 0.8333, 0.1651], ["Ga", 1.0, 0.3333, 0.1651], ["N", 0.0, 0.5, 0.1786], ["N", 0.1667, 0.8333, 0.1786], ["N", 0.0, 0.0, 0.1786], ["N", 0.1667, 0.3333, 0.1786], ["N", 0.3333, 0.6667, 0.1786], ["N", 0.3333, 0.1667, 0.1786], ["N", 0.5, 0.5, 0.1786], ["N", 0.6667, 0.8333, 0.1786], ["N", 0.5, 0.0, 0.1786], ["N", 0.6667, 0.3333, 0.1786], ["N", 0.8333, 0.6667, 0.1786], ["N", 0.8333, 0.1667, 0.1786], ["Ga", 0.0, 0.5, 0.2201], ["Ga", 0.1667, 0.8333, 0.2201], ["Ga", 0.0, 0.0, 0.2201], ["Ga", 0.1667, 0.3333, 0.2201], ["Ga", 0.3333, 0.6667, 0.2201], ["Ga", 0.3333, 0.1667, 0.2201], ["Ga", 0.5, 0.5, 0.2201], ["Ga", 0.6667, 0.8333, 0.2201], ["Ga", 0.5, 0.0, 0.2201], ["Ga", 0.6667, 0.3333, 0.2201], ["Ga", 0.8333, 0.6667, 0.2201], ["Ga", 0.8333, 0.1667, 0.2201], ["N", 0.1667, 0.6667, 0.2336], ["N", 0.3333, 1.0, 0.2336], ["N", 0.1667, 0.1667, 0.2336], ["N", 0.3333, 0.5, 0.2336], ["N", 0.5, 0.8333, 0.2336], ["N", 0.5, 0.3333, 0.2336], ["N", 0.6667, 0.6667, 0.2336], ["N", 0.8333, 1.0, 0.2336], ["N", 0.6667, 0.1667, 0.2336], ["N", 0.8333, 0.5, 0.2336], ["N", 0.0, 0.8333, 0.2336], ["N", 1.0, 0.3333, 0.2336], ["H", 0.3333, 1.0, 0.2552], ["H", 0.1667, 0.1667, 0.2552], ["H", 0.3333, 0.5, 0.2552], ["H", 0.5, 0.8333, 0.2552], ["H", 0.6667, 0.6667, 0.2552], ["H", 0.6667, 0.1667, 0.2552], ["H", 0.8333, 0.5, 0.2552], ["H", 0.0, 0.8333, 0.2552], ["H", 1.0, 0.3333, 0.2552], ["O", 0.8566, 0.8627, 0.6822], ["Sc", 0.5154, 0.3416, 0.6598], ["Sc", 0.1473, 0.6056, 0.8177], ["Sc", 0.562, 0.234, 0.8277], ["Sc", 0.1759, 0.6743, 0.6585], ["O", 0.0147, 0.1763, 0.6825], ["O", 0.1061, 0.563, 0.8589], ["N", 0.8399, 0.3355, 0.9135], ["Sc", 0.8576, 0.8119, 0.8695], ["O", 0.4885, 0.1656, 0.9114], ["O", 0.1724, 0.339, 0.6338], ["Hf", 0.175, 0.3244, 0.7143], ["O", 0.7263, 0.6495, 0.8506], ["O", 0.1981, 0.0493, 0.9078], ["Sc", 0.3181, 0.1412, 0.7103], ["Hf", 0.1468, 0.1538, 0.9377], ["Hf", 0.9939, 0.1349, 0.8705], ["O", 0.5103, 0.6702, 0.6808], ["O", 0.9907, 0.6448, 0.684], ["Sc", 0.676, 0.6724, 0.9394], ["O", 0.0998, 0.9501, 0.7973], ["N", 0.6644, 0.8266, 0.9593], ["O", 0.6533, 0.4913, 0.9143], ["N", 0.3247, 0.1628, 0.9597], ["N", 0.9348, 0.1343, 0.7933], ["Hf", 0.3557, 0.5194, 0.6576], ["N", 0.9986, 0.495, 0.6352], ["O", 0.4767, 0.0085, 0.9597], ["N", 0.5412, 0.0363, 0.7363], ["O", 0.8612, 0.3496, 0.6842], ["N", 0.9609, 0.2622, 0.8479], ["Sc", 0.6341, 0.9042, 0.7511], ["N", 0.7767, 0.3325, 0.7402], ["Hf", 0.2442, 0.5728, 0.7585], ["N", 0.0003, 0.177, 0.9121], ["N", 0.1057, 0.438, 0.7922], ["O", 0.5779, 0.3558, 0.7942], ["O", 0.2426, 0.9629, 0.7363], ["Sc", 0.5008, 0.0062, 0.8813], ["O", 0.2624, 0.2553, 0.7921], ["Hf", 0.4869, 0.3379, 0.9397], ["O", 0.5099, 0.5017, 0.9618], ["Sc", 0.1698, 0.1597, 0.6546], ["Hf", 0.1296, 0.744, 0.8768], ["Hf", 0.3415, 0.8575, 0.7252], ["N", 0.1783, 0.0134, 0.6784], ["O", 0.4274, 0.749, 0.7431], ["N", 0.8185, 0.1606, 0.9599], ["O", 0.6689, 0.355, 0.6339], ["Sc", 0.6846, 0.6918, 0.6969], ["N", 0.9831, 0.0019, 0.9582], ["O", 0.4933, 0.3559, 0.8567], ["Sc", 0.4373, 0.3884, 0.7724], ["Sc", 0.6583, 0.1631, 0.936], ["O", 0.1526, 0.661, 0.7369], ["O", 0.6708, 0.8541, 0.6324], ["O", 0.6867, 0.0058, 0.6803], ["Hf", 0.9989, 0.3341, 0.656], ["O", 0.4769, 0.4726, 0.6335], ["O", 0.1309, 0.1413, 0.7318], ["O", 0.3056, 0.8616, 0.9002], ["O", 0.176, 0.1783, 0.8515], ["Hf", 0.1032, 0.273, 0.8116], ["Sc", 0.0131, 0.8401, 0.6599], ["Hf", 0.8062, 0.9817, 0.9348], ["Sc", 0.4373, 0.9009, 0.8094], ["O", 0.7872, 0.8221, 0.9085], ["N", 0.3406, 0.6649, 0.6356], ["O", 0.0598, 0.8655, 0.861], ["O", 0.8664, 0.1725, 0.6319], ["O", 0.1748, 0.4727, 0.6821], ["N", 0.006, 0.509, 0.9578], ["Sc", 0.8986, 0.2634, 0.7655], ["Sc", 0.9187, 0.9991, 0.7187], ["O", 0.3468, 0.329, 0.9118], ["O", 0.2437, 0.8088, 0.8365], ["N", 0.7429, 0.3593, 0.852], ["N", 0.1711, 0.8318, 0.6356], ["O", 0.3888, 0.0863, 0.8572], ["Sc", 0.5133, 0.8466, 0.6587], ["Hf", 0.8349, 0.5091, 0.6567], ["O", 0.3245, 0.4533, 0.7432], ["O", 0.3153, 0.7007, 0.7942], ["N", 0.3943, 0.055, 0.7965], ["N", 0.4273, 0.2443, 0.7474], ["Hf", 0.7097, 0.1553, 0.7099], ["N", 0.3443, 0.8448, 0.6827], ["Sc", 0.9582, 0.4916, 0.7185], ["O", 0.8227, 0.6488, 0.9601], ["Hf", 0.2474, 0.0728, 0.7712], ["O", 0.5756, 0.0153, 0.8424], ["O", 0.6507, 0.0217, 0.9083], ["O", 0.4933, 0.9911, 0.6329], ["Hf", 0.3311, 0.206, 0.8787], ["O", 0.7378, 0.8112, 0.7322], ["Hf", 0.589, 0.2175, 0.764], ["Sc", 0.2101, 0.9728, 0.8302], ["O", 0.662, 0.3368, 0.9594], ["O", 0.6766, 0.5084, 0.6821], ["O", 0.4768, 0.172, 0.6834], ["Hf", 0.7677, 0.0671, 0.8193], ["O", 0.0591, 0.3926, 0.7351], ["N", 0.8212, 0.0967, 0.7344], ["O", 0.7166, 0.1987, 0.7964], ["O", 0.3451, 0.1739, 0.6331], ["Hf", 0.8587, 0.5171, 0.9324], ["Hf", 0.9824, 0.3214, 0.9407], ["Hf", 0.3405, 0.9983, 0.6567], ["O", 0.6226, 0.9137, 0.794], ["Hf", 0.6835, 0.4844, 0.8712], ["O", 0.8365, 0.969, 0.852], ["Hf", 0.9127, 0.3967, 0.8724], ["Sc", 0.3288, 0.005, 0.9328], ["N", 0.9304, 0.6053, 0.8926], ["Sc", 0.8283, 0.9963, 0.6543], ["O", 0.3198, 0.3216, 0.6845], ["O", 0.8555, 0.6709, 0.6339], ["O", 0.155, 0.3233, 0.9609], ["O", 0.0022, 0.9976, 0.6332]]}, "definitions": "The barrier for holes is the channel's valence edge less the insulator's, and that for electrons is the insulator's conduction edge less the channel's. By our own rule, the glass's valence edge passes over one filled level for every 20 anions, which in oxides usually puts it 0.2 to 0.7 eV under the highest, and with nitrogen can put it further. Its conduction edge passes over up to as many empty levels that are spread over fewer than ten atoms.", "run_times": ["r²SCAN and HSE06 on the channel's crystal (4 atoms): 11 s on 16 vCPUs (Intel Xeon).", "melt, quench and vibrations of the glass with PET-MAD, 6 runs (106 atoms): 1,974 to 2,204 s each on 4 vCPUs (AMD EPYC).", "r²SCAN relaxation of the glass in the DFT code, 6 runs (106 atoms): 288 to 618 s each on 16 vCPUs (Intel Xeon).", "levels of the glass in the DFT code, once with HSE06 and twice with dielectric-dependent PBE0, 6 runs (106 atoms): 526 to 1,512 s each on 16 vCPUs (Intel Xeon).", "melt and quench of the insulator on the channel with PET-MAD, 10 runs (287 atoms): 548 to 1,653 s each on 16 vCPUs (AMD EPYC, Intel Xeon).", "r²SCAN relaxation of the stack in the DFT code, 10 runs (377 atoms): 414 to 1,389 s each on 16 vCPUs (Intel Xeon)."]}